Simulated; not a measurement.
{"formula": "Ti3BBi", "space_group": "P6_3/mmc", "property": "plasma frequency and Fermi velocity", "method": {"name": "r²SCAN", "program": "The DFT code and BoltzTraP2 26.3.1", "known_error": "In our tests on 28 metals, its plasma frequencies missed the measured ones by 13% in the median and were mostly too high, most of all in the magnets Fe and FeSn, at 1.7 and 2.6 times the measured."}, "notes": ["BoltzTraP2 interpolated the bands from 728 irreducible k-points. The sums over the Fermi surface are at 300 K, without spin–orbit coupling. The plasma frequency is Drude's, unscreened. All electrons are taken to have one mean free path λ, which isn't calculated. Correlations that make electrons heavier are left out."], "structure": {"cell": {"a": 6.088, "c": 5.049}, "sites": [["Ti", "6h", 0.8326, 0.6652, 0.25], ["B", "2a", 0, 0, 0], ["Bi", "2c", "1/3", "2/3", 0.25]], "relaxed_in": "r²SCAN", "starting_structure": "a calculated one from the Alexandria database"}, "values": {"plasma_frequency_eV": 2.0, "rms_fermi_velocity_1e5_m_per_s": 2.57, "resistivity_times_mean_free_path_1e-16_ohm_m2": 33.6, "lowest_plasma_frequency_eV": 1.95, "highest_plasma_frequency_eV": 2.02, "resistivity_times_mean_free_path_along_best_axis_1e-16_ohm_m2": 33.4, "resistivity_times_mean_free_path_along_worst_axis_1e-16_ohm_m2": 33.9}, "ground_state": {"method": "r²SCAN", "program": "dft", "energy_above_hull_meV_per_atom": 103, "magnetic_order": "none"}, "notes_on_the_results": {"notes": ["The plasma frequency is 2.02 eV in the ab plane and 1.95 along c, with a root mean square of 2.00. On their own k-mesh, these sums have 0.38 states per eV and atom at the Fermi level.", "The resistivity times λ is 33.4 × 10⁻¹⁶ Ω m² in the ab plane and 33.9 along c, with a harmonic mean of 33.6."]}, "run_times": {"this_property": ["r²SCAN single point with band energies (10 atoms, 392 k-points, bands at 50 k-points): 20 s on 4 vCPUs (Intel Xeon).", "r²SCAN single point with band energies, 6 runs (10 atoms, 392 k-points): from 13 s (bands at 112 k-points) to 24 s (bands at 320 k-points) on 16 vCPUs (Intel Xeon), summing to 2.0 min.", "BoltzTraP2, band interpolation and Boltzmann transport, 4 runs (10 atoms, 5 bands): from 2 s (50 irreducible k-points) to 5 s (728 irreducible k-points) on 4 vCPUs (AMD EPYC), summing to 12 s.", "Together these used 34 vCPU-minutes."]}}